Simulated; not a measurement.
{"formula": "Dy4PdGa12", "space_group": "Im-3m", "property": "relaxed structure and formation energy", "method": {"name": "r²SCAN", "program": "our DFT code", "known_error": "On compounds of trivalent lanthanides with 4f in the core in our tests, it missed measured volumes by 1.5% and five formation enthalpies by 0.1 eV per atom on average. Its competing phases and elements may have used one too. Put on one zero, their energies agreed within 0.13 meV per atom in nine of ten, but about one magnetic run in fifty ended in another state."}, "notes": ["A learned potential took the relaxation's first steps, and DFT finished it. No distortion of lower symmetry was looked for, except any that an order of spins or orbitals brings, so the crystal may be unstable against one.", "The hull is built from a list of measured and predicted phases of these elements, in the same method. Most of those were relaxed by a learned potential and then loosely by DFT, which in a few left the potential's cell as it was.", "The states at the Fermi level are averaged over about 0.1 eV.", "A label such as Ga1 counts that element's sites, in the structure's order.", "Our list of phases has no other structure of this formula, so none was compared.", "Dy is calculated as trivalent, with its 4f electrons held in the core, so their moment and levels are left out. Its PAW file is pslibrary's, regenerated with an added f projector that was set by agreement with VASP.", "Holding 4f in the core leaves false steps in formation energy from one lanthanide to the next. The energy above the hull mostly cancels these steps. A frozen 4f shell overstates the lanthanides' contraction. In our r²SCAN tests against measured cells, insulators' volumes were typically 2% too large with Pr or Nd and 1 to 2% too small with Dy to Tm, against 0.5% too large with Y, La or Lu."], "values": {"formation_energy_eV_per_atom": -0.656, "energy_above_hull_meV_per_atom": 0, "band_gap_eV": 0.0, "states_at_fermi_level_per_eV_per_atom": 0.18, "unenhanced_sommerfeld_coefficient_mJ_per_K2_per_mol_of_atoms": 0.44, "density_g_per_cm3": 8.46, "volume_Å3_per_atom": 18.4, "magnetic_order_without_4f_moments": "none", "dimensions_of_bonding": 3, "is_polar": false, "nearest_neighbours_Å": {"Pd–Ga": 2.54, "Ga–Ga": 2.75, "Dy–Ga": 3.02}, "neighbours": {"Dy": "12 Ga (6 at 3.02 and 6 at 3.05 Å) [cuboctahedron]", "Pd": "6 Ga at 2.54 Å [octahedron]", "Ga1": "8 Ga (4 at 2.75 and 4 at 3.02 Å) and 4 Dy at 3.02 Å [cuboctahedron]", "Ga2": "1 Pd at 2.54 Å, 4 Ga at 2.75 Å and 4 Dy at 3.05 Å"}, "shortest_distances_of_other_pairs_Å": {"Dy–Pd": 3.7}, "lowest_mixture_of_other_formulas": [{"formula": "Dy4Pd3Ga16", "space_group": "P4/mmm", "share_of_atoms": 0.451, "formation_energy_eV_per_atom": -0.617, "structure_is_from": "Alexandria"}, {"formula": "DyGa3", "space_group": "P6_3/mmc", "share_of_atoms": 0.314, "formation_energy_eV_per_atom": -0.59, "structure_is_from": "the Materials Project"}, {"formula": "DyGa2", "space_group": "P6/mmm", "share_of_atoms": 0.235, "formation_energy_eV_per_atom": -0.769, "structure_is_from": "the Materials Project"}], "energy_above_that_mixture_meV_per_atom": -12}, "structure": {"cell": {"a": 8.553}, "sites": [["Dy", "8c", 0.25, 0.25, 0.25], ["Pd", "2a", 0, 0, 0], ["Ga", "12d", 0.25, 0, 0.5], ["Ga", "12e", 0.2974, 0, 0]], "relaxed_in": "r²SCAN", "before_relaxation": {"source": "a calculated one from the Materials Project", "space_group": "Im-3m", "cell": {"a": 8.55}, "sites": [["Dy", "8c", 0.25, 0.25, 0.25], ["Pd", "2a", 0, 0, 0], ["Ga", "12d", 0.25, 0, 0.5], ["Ga", "12e", 0.2976, 0, 0]]}}, "measured": ["The measured magnetic order is antiferromagnetic, by magnetic measurements, on a single crystal, at low temperature (Cho et al., Journal of Physics: Condensed Matter, 2007). The calculation holds the 4f electrons of Dy in the core, and so leaves out their moments.", "The measured Néel temperature is 10 K, by magnetic measurements, on a single crystal (Cho et al., Journal of Physics: Condensed Matter, 2007). The calculation holds the 4f electrons of Dy in the core, and so leaves out their moments.", "A real order can be non-collinear, or repeat over a longer distance than any of the few arrangements that are calculated."], "notes_on_the_results": {"notes": ["The formation energy is relative to hcp Dy (taken without spin, though weak 5d moments would lower it by about 20 meV per atom), fcc Pd (ferromagnetic in r²SCAN, unlike the real metal; the moments lower it by about 10 meV per atom) and α-Ga.", "The relaxed crystal is itself among the listed phases, one from the Materials Project, and the Materials Project or the COD lists a sample in its space group.", "No moments survive from a start with parallel spins."]}, "run_times": {"relaxation_and_ground_state": ["The learned potential PET-OMat, first guess at the structure, which DFT may not use (17 atoms): 10 s on 4 vCPUs (AMD EPYC).", "Our DFT code, r²SCAN single point, 4 runs (17 atoms): from 8 s (5×5×5 k-mesh, light settings) to 17 s (7×7×7 k-mesh) on 4 vCPUs (AMD EPYC), summing to 54 s.", "Our DFT code, r²SCAN relaxation (17 atoms, 5×5×5 k-mesh, 5 steps): 9 s on 16 vCPUs (AMD EPYC).", "Our DFT code, r²SCAN single point with band energies (17 atoms, 6×6×6 k-mesh, bands at 47 k-points): 12 s on 16 vCPUs (AMD EPYC).", "Together these used 9.9 vCPU-minutes."]}}